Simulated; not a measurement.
{"material": "amorphous SiO₂/largely crystalline HfO₂ with an oxide layer of 75% U and 25% Al", "family": "dipole layers between amorphous silica and largely crystalline hafnia", "design": {"dopant": "U", "codopant": "Al", "share": 25}, "added_cations_1e14_per_cm2": {"Al": 1.81, "U": 5.44}, "method": "Learned potentials made this structure. NEP89 quenched the two films, and PET-MAD relaxed them, and then, with every mass set to 25 u, melted the middle of the stack at 5000 K, held it at 3200 K for 4.5 ps, cooled it to 1400 K in 9 ps and then to 100 K, and relaxed it. r²SCAN at 500 eV (PAW, Γ point, dipole correction) then relaxed it for up to 12 steps, towards 0.12 eV/Å. Atoms tagged 0 stayed where the potentials put them, and those tagged 2 moved as one body. The undoped stacks' and crystalline oxides' values were calculated beforehand in the DFT code, with the same PAW files. A threshold shift is the vacuum step of a blank, which is the same stack with a layer of HfO₂, less this stack's.", "check_against_measurements": "This method missed its check: for six elements, differences between mean shifts were 0.32 V off, where 0.25 was allowed and predicting no change gives 0.44. That supports a large change's direction, and not its size. The other quantities are unchecked. Measured with Al alone, in other stacks: +40 mV for each 10¹⁴/cm² (Suarez-Segovia et al., IEEE Electron Device Letters), and +0.12 V for 0.56 nm of its oxide (Zheng et al., IEEE Transactions on Electron Devices, 2022). No measured shift was compared for U.", "limits": "There is no silicon channel, gate metal or fixed charge, and the layer was put at the interface by hand. The potentials have no explicit long-range electrostatics. PET-MAD's energies favour large dipoles more than r²SCAN's do, so it probably exaggerates differences between layers. The slab's free faces can set its gap. The melt's height is fixed by an assumed volume for each oxide, which the added thickness mostly repeats.", "note": "This is one small glass. Its step scatters from glass to glass by 0.6 to 1.2 V, depending on the layer, so only the mean of many is a prediction. A state's shares are as the DFT code divides it among the atoms, and another division would give other shares.", "zero_of_the_shifts": "The blank only adds HfO₂ to HfO₂, which should shift nothing, yet its vacuum step lies 0.26 ± 0.05 V from that of the stack with no layer, for an unknown cause. So the zero of these shifts is unsure by about that much, and those from the blank were mostly more negative than the measured ones. This layer's mean shift is negative from the blank and positive from the stack with no layer, so the calculation doesn't show which way it moves a threshold.", "threshold_shift_of_all_cells_V": {"mean": -0.113, "standard_error": 0.063, "cells": 118, "mean_from_the_stack_with_no_layer": 0.161}, "r2SCAN": {"vacuum_step_hafnia_less_silica_eV": -1.033, "slab_gap_eV": 1.373, "highest_filled_state_shares": {"Si": 0.0, "O": 0.95, "Hf": 0.04, "U": 0.0, "Al": 0.0}, "lowest_empty_state_shares": {"Si": 0.0, "O": 0.12, "Hf": 0.01, "U": 0.87, "Al": 0.0}, "threshold_shift_V": -0.359, "largest_force_left_eV_per_angstrom": 1.032, "dopants": {"Al": {"effective_coordination_number": 3.93, "oxygen_bond_angstrom": 1.77, "share_of_its_oxygens_on_Si": 0.0, "share_of_its_oxygens_on_Hf": 0.86}, "U": {"effective_coordination_number": 4.79, "oxygen_bond_angstrom": 2.041, "share_of_its_oxygens_on_Si": 0.11, "share_of_its_oxygens_on_Hf": 0.59}}, "Si_O_Si_bridges": 46, "oxygens_on_one_Si": 4, "O_O_bonds": 0}, "structure_from_the_learned_potentials": {"cell_angstrom": [10.5, 10.5, 30.0], "elements": "Si O O O O O O O O O Si Si O Si O O O O O Si O O Si Si Si O O Si O O O O O Si Si Si Si O O O Si O Si O O Si O Si O O O O O O O Si Si O O Si O Si Si O O Si O O O O O Si Hf Hf O Hf Hf O O O Hf O Hf O O O O O O O O O O O Hf Hf O O O O O O O O O O O Hf O O O Hf O Hf Hf O Hf O O Hf O Hf Hf O O Hf O O Hf O O Hf Hf O Hf O O O Hf O Hf O O Hf O O O U O O U O O O O O O O O U Al O O Al O O O U U U O O O", "tags": "01001000000011111010000110011010001111010101011010101011001001100001111011121212221222222221112211222112122112121211121212221112211121211112122111111111111111111111111111111", "positions_angstrom": [[1.001, 0.464, 6.21], [0.252, 9.786, 10.355], [0.733, 9.462, 5.583], [10.414, 1.648, 5.868], [1.661, 7.573, 13.156], [9.079, 9.995, 8.547], [3.467, 5.588, 7.422], [7.79, 6.24, 5.222], [2.524, 7.428, 5.596], [0.857, 7.606, 7.534], [3.625, 1.691, 6.673], [9.263, 5.832, 5.804], [1.6, 2.675, 11.698], [5.141, 8.093, 10.851], [9.916, 5.928, 17.043], [4.889, 8.673, 18.881], [7.472, 4.174, 16.612], [1.061, 4.887, 7.771], [1.04, 10.483, 12.658], [0.24, 6.236, 8.164], [2.949, 3.075, 7.16], [9.174, 3.035, 7.901], [0.988, 7.881, 5.932], [9.162, 5.395, 10.537], [2.597, 3.894, 11.212], [4.939, 6.402, 5.273], [7.831, 2.153, 5.844], [1.819, 1.458, 12.828], [10.391, 6.161, 9.753], [4.55, 7.909, 7.354], [4.853, 1.503, 10.406], [6.599, 3.22, 7.901], [0.977, 0.293, 7.815], [2.572, 4.368, 8.034], [9.444, 2.355, 10.826], [10.442, 0.218, 9.054], [2.801, 6.694, 12.462], [7.722, 8.986, 10.324], [10.41, 6.859, 5.212], [7.988, 4.634, 14.23], [3.802, 6.824, 6.389], [7.958, 2.373, 10.134], [9.294, 2.764, 6.278], [8.012, 4.878, 9.508], [5.089, 1.95, 6.006], [7.948, 8.092, 11.633], [2.705, 4.037, 9.599], [7.906, 3.385, 8.878], [9.535, 9.96, 18.993], [3.947, 0.714, 7.907], [9.401, 1.145, 11.922], [9.305, 6.053, 7.428], [10.427, 1.728, 9.677], [6.349, 5.993, 7.384], [2.183, 5.36, 11.78], [4.629, 2.003, 11.968], [7.565, 9.588, 8.877], [6.233, 4.165, 5.447], [9.15, 8.99, 12.366], [6.339, 5.727, 5.777], [6.504, 0.295, 8.652], [4.954, 0.396, 9.225], [10.173, 10.175, 11.829], [2.498, 0.951, 5.762], [7.126, 8.416, 7.858], [6.422, 2.822, 6.314], [9.533, 4.225, 5.552], [9.702, 3.959, 11.2], [5.643, 7.097, 9.663], [4.057, 3.529, 11.798], [4.752, 9.479, 10.05], [5.906, 7.376, 8.089], [5.438, 7.98, 20.724], [2.992, 8.585, 17.402], [1.872, 4.58, 19.23], [8.883, 7.116, 24.36], [0.108, 5.52, 18.921], [1.879, 8.37, 22.775], [3.726, 9.512, 21.138], [1.882, 0.396, 22.97], [3.632, 9.782, 23.259], [5.381, 8.37, 22.777], [8.919, 3.339, 20.614], [0.135, 5.966, 24.783], [3.631, 3.16, 24.73], [8.882, 5.644, 22.973], [0.132, 8.406, 24.732], [5.38, 3.12, 22.774], [7.128, 3.158, 24.729], [7.131, 8.409, 24.735], [3.633, 0.719, 24.784], [3.618, 4.325, 21.157], [3.553, 1.785, 21.045], [4.67, 8.127, 16.359], [3.632, 4.531, 23.259], [0.132, 9.781, 23.261], [0.147, 1.834, 20.708], [3.533, 7.024, 20.862], [0.132, 3.158, 24.728], [7.131, 0.719, 24.788], [1.882, 3.121, 22.774], [3.712, 1.609, 15.18], [1.816, 9.389, 15.914], [3.632, 5.969, 24.786], [8.918, 1.291, 17.009], [8.881, 8.371, 22.777], [5.384, 0.395, 22.969], [10.137, 1.162, 15.312], [9.671, 7.036, 14.568], [5.381, 5.645, 22.97], [2.088, 9.564, 19.072], [7.131, 9.781, 23.263], [1.105, 1.978, 14.178], [1.883, 7.116, 24.357], [5.212, 2.953, 20.588], [0.152, 4.406, 21.1], [7.037, 1.033, 17.938], [8.881, 0.394, 22.974], [3.399, 1.118, 12.619], [5.382, 1.866, 24.357], [10.491, 7.214, 20.016], [8.882, 1.867, 24.359], [5.381, 7.116, 24.359], [7.13, 5.97, 24.783], [3.718, 0.22, 17.488], [3.688, 0.346, 19.622], [0.25, 9.455, 21.239], [0.132, 0.719, 24.784], [1.883, 1.868, 24.357], [2.303, 7.068, 18.632], [7.549, 7.333, 20.4], [1.82, 8.192, 20.534], [7.13, 4.532, 23.259], [10.327, 3.228, 18.6], [0.133, 4.532, 23.258], [2.823, 3.962, 16.385], [7.029, 3.913, 21.101], [8.511, 6.562, 11.483], [8.915, 8.785, 20.629], [1.884, 5.646, 22.967], [1.874, 3.056, 20.632], [3.628, 8.41, 24.729], [8.881, 3.12, 22.775], [3.672, 5.543, 19.386], [5.2, 4.077, 14.914], [3.76, 7.538, 11.478], [0.958, 1.338, 16.81], [8.148, 5.858, 15.887], [4.53, 5.756, 17.411], [5.562, 1.222, 19.443], [0.676, 8.131, 14.99], [6.329, 8.059, 12.034], [4.524, 3.659, 18.892], [7.009, 9.698, 17.464], [9.905, 9.755, 14.993], [6.053, 1.864, 16.451], [8.655, 5.001, 19.357], [6.404, 6.494, 15.193], [5.604, 6.061, 19.845], [3.2, 2.145, 16.832], [7.259, 6.05, 19.268], [8.236, 1.837, 19.478], [2.244, 1.832, 18.961], [6.034, 8.303, 17.492], [7.176, 6.913, 17.699], [3.81, 6.184, 13.687], [7.107, 9.602, 21.155], [10.316, 1.261, 18.674], [4.237, 5.966, 15.591], [6.761, 2.954, 14.769], [8.41, 1.957, 14.528], [2.304, 6.97, 15.933], [5.922, 2.049, 12.922]]}, "structure_after_r2SCAN": {"cell_angstrom": [10.5, 10.5, 30.0], "elements": "Si O O O O O O O O O Si Si O Si O O O O O Si O O Si Si Si O O Si O O O O O Si Si Si Si O O O Si O Si O O Si O Si O O O O O O O Si Si O O Si O Si Si O O Si O O O O O Si Hf Hf O Hf Hf O O O Hf O Hf O O O O O O O O O O O Hf Hf O O O O O O O O O O O Hf O O O Hf O Hf Hf O Hf O O Hf O Hf Hf O O Hf O O Hf O O Hf Hf O Hf O O O Hf O Hf O O Hf O O O U O O U O O O O O O O O U Al O O Al O O O U U U O O O", "tags": "01001000000011111010000110011010001111010101011010101011001001100001111011121212221222222221112211222112122112121211121212221112211121211112122111111111111111111111111111111", "positions_angstrom": [[1.001, 0.464, 6.21], [0.265, 9.856, 10.422], [0.733, 9.462, 5.583], [10.414, 1.648, 5.868], [2.043, 7.232, 13.623], [9.079, 9.995, 8.547], [3.467, 5.588, 7.422], [7.79, 6.24, 5.222], [2.524, 7.428, 5.596], [0.857, 7.606, 7.534], [3.625, 1.691, 6.673], [9.263, 5.832, 5.804], [1.714, 2.679, 11.684], [5.168, 8.083, 10.881], [11.002, 5.846, 17.01], [5.78, 8.16, 18.796], [8.151, 3.625, 16.66], [1.061, 4.887, 7.771], [0.946, 10.614, 12.809], [0.24, 6.236, 8.164], [2.949, 3.075, 7.16], [9.174, 3.035, 7.901], [0.988, 7.881, 5.932], [9.177, 5.41, 10.532], [2.773, 3.861, 11.216], [4.939, 6.402, 5.273], [7.831, 2.153, 5.844], [1.946, 1.502, 12.811], [10.402, 6.182, 9.752], [4.55, 7.909, 7.354], [4.828, 1.486, 10.316], [6.599, 3.22, 7.901], [0.977, 0.293, 7.815], [2.572, 4.368, 8.034], [9.456, 2.386, 10.793], [10.443, 0.225, 9.062], [3.143, 6.512, 12.673], [7.746, 8.967, 10.314], [10.41, 6.859, 5.212], [8.649, 3.799, 14.189], [3.802, 6.824, 6.389], [7.962, 2.379, 10.132], [9.294, 2.764, 6.278], [8.023, 4.881, 9.514], [5.089, 1.95, 6.006], [7.972, 8.109, 11.645], [2.783, 4.056, 9.606], [7.906, 3.385, 8.878], [10.364, 9.504, 18.895], [3.947, 0.714, 7.907], [9.377, 1.199, 11.9], [9.305, 6.053, 7.428], [10.443, 1.746, 9.663], [6.349, 5.993, 7.384], [2.422, 5.293, 11.886], [4.734, 1.854, 11.9], [7.565, 9.588, 8.877], [6.233, 4.165, 5.447], [9.12, 9.048, 12.404], [6.339, 5.727, 5.777], [6.504, 0.295, 8.652], [4.948, 0.353, 9.187], [10.135, 10.23, 11.879], [2.498, 0.951, 5.762], [7.126, 8.416, 7.858], [6.422, 2.822, 6.314], [9.533, 4.225, 5.552], [9.738, 3.974, 11.178], [5.641, 7.094, 9.672], [4.216, 3.411, 11.815], [4.762, 9.456, 10.06], [5.906, 7.376, 8.089], [6.384, 7.484, 20.66], [3.823, 8.063, 17.446], [2.803, 4.074, 19.155], [9.825, 6.618, 24.286], [1.084, 5.114, 18.878], [2.822, 7.873, 22.702], [4.739, 9.013, 21.08], [2.825, -0.102, 22.896], [4.574, 9.285, 23.186], [6.324, 7.873, 22.704], [9.836, 2.872, 20.504], [1.077, 5.469, 24.71], [4.574, 2.662, 24.657], [9.824, 5.146, 22.9], [1.074, 7.908, 24.658], [6.323, 2.622, 22.7], [8.07, 2.661, 24.656], [8.074, 7.911, 24.661], [4.576, 0.222, 24.71], [4.563, 3.814, 21.065], [4.46, 1.279, 20.937], [5.458, 7.633, 16.265], [4.575, 4.034, 23.185], [1.074, 9.283, 23.188], [1.066, 1.338, 20.549], [4.493, 6.521, 20.812], [1.075, 2.66, 24.655], [8.073, 0.221, 24.715], [2.825, 2.623, 22.7], [4.38, 1.228, 15.122], [2.039, 8.672, 16.69], [4.575, 5.471, 24.713], [9.743, 0.865, 16.886], [9.824, 7.873, 22.704], [6.326, -0.103, 22.896], [10.806, 0.629, 15.18], [9.895, 6.484, 14.736], [6.323, 5.148, 22.897], [3.037, 9.074, 19.133], [8.074, 9.284, 23.19], [1.453, 2.008, 14.249], [2.826, 6.618, 24.284], [6.138, 2.462, 20.515], [1.082, 3.906, 20.999], [7.874, 0.579, 17.824], [9.823, -0.103, 22.901], [3.47, 1.013, 12.562], [6.325, 1.368, 24.284], [11.412, 6.726, 20.031], [9.824, 1.369, 24.285], [6.324, 6.618, 24.286], [8.073, 5.472, 24.71], [4.547, -0.289, 17.396], [4.643, -0.178, 19.576], [1.185, 8.984, 21.16], [1.075, 0.221, 24.711], [2.826, 1.37, 24.284], [3.162, 6.546, 18.659], [8.476, 6.907, 20.185], [2.737, 7.692, 20.551], [8.073, 4.034, 23.185], [11.23, 2.744, 18.464], [1.075, 4.034, 23.185], [3.778, 3.631, 16.231], [7.961, 3.418, 20.996], [8.545, 6.58, 11.497], [9.846, 8.328, 20.561], [2.827, 5.148, 22.894], [2.789, 2.564, 20.565], [4.57, 7.912, 24.656], [9.824, 2.623, 22.702], [4.601, 5.052, 19.33], [5.942, 3.506, 14.684], [3.837, 7.542, 11.623], [1.782, 0.838, 16.608], [8.8, 5.129, 15.766], [5.39, 5.3, 17.329], [6.493, 0.719, 19.376], [1.112, 7.368, 15.529], [6.367, 8.076, 12.052], [5.409, 3.119, 18.78], [7.798, 9.254, 17.315], [10.725, 9.141, 14.99], [6.681, 1.418, 16.462], [9.604, 4.555, 19.206], [7.031, 5.849, 15.09], [6.552, 5.534, 19.747], [4.075, 1.676, 16.845], [8.184, 5.587, 19.113], [9.131, 1.396, 19.34], [3.174, 1.37, 18.808], [6.864, 7.818, 17.355], [8.009, 6.403, 17.507], [4.345, 5.867, 13.633], [8.036, 9.115, 21.084], [11.218, 0.78, 18.524], [4.915, 5.443, 15.518], [7.254, 2.204, 14.538], [8.771, 1.045, 14.502], [3.103, 6.513, 15.978], [6.102, 1.654, 12.726]]}, "run_times": ["melt and quench of 2 cells with the learned potential PET-MAD, 64 runs (173 atoms): 2,999 to 6,741 s each on 4 vCPUs (AMD EPYC, Intel Xeon).", "r²SCAN relaxation, 126 runs (173 atoms): 633 to 6,068 s each on 16 vCPUs (AMD EPYC, Intel Xeon).", "HSE06 single point, 4 runs (173 atoms): 687 to 966 s each on 16 vCPUs (AMD EPYC, Intel Xeon)."]}